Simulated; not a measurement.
{"formula": "Cs2TlVF6", "space_group": "R-3m", "property": "electronic permittivity and Born charges", "method": {"name": "HSE06 perturbation theory, with the ions held, on the structure from r²SCAN+U (U = 1 eV on V), in its magnetic order", "program": "dft", "known_error": "In our tests of HSE06 on 15 magnetic insulators, beside four in which it gave no value or didn't finish, the electronic permittivity was typically 6% from the measured one, and no crystal's mean error was much over 10%, except in two compounds of Eu, whose values were 20 and 51% too high."}, "notes": ["The indices and the reflectance, at normal incidence, hold well below the gap and above the vibrations, and the polarisability is by Clausius and Mossotti's relation. A single permittivity is a mean over directions, and the single index and the reflectance follow from the mean electronic permittivity. The principal indices are listed lowest first, and the birefringence is their spread.", "Tensors have x along a and y in the plane of a and b, and a Born tensor is that of the atom at its site's listed position, with a row for each direction of the field.", "The structure's stability wasn't tested in HSE06.", "The values leave out spin–orbit coupling.", "The remaining notes are on the crystal's structure and ground state.", "In our tests on five chlorides and bromides, the gap in r²SCAN with a U was up to 1.5 eV too narrow. We have tested no fluoride, whose gap may be several eV too narrow.", "r²SCAN+U can choose the wrong magnetic order, or give one to a crystal that really has none.", "With a U, an order of the d orbitals can distort a crystal far more than it really does."], "caution": "The crystal's structure or ground state is in some doubt; see the notes after the results.", "structure": {"cell": {"a": 6.513, "c": 16.058}, "sites": [["Cs", "6c", 0, 0, 0.249], ["Tl", "3a", 0, 0, 0], ["V", "3b", 0, 0, 0.5], ["F", "18h", 0.141, 0.859, 0.5702]], "relaxed_in": "r²SCAN+U (U = 1 eV on V)", "starting_structure": "a measured one from the Crystallography Open Database"}, "values": {"electronic_permittivity": 2.56, "refractive_index": 1.6, "principal_refractive_indices": [1.599, 1.601, 1.601], "birefringence": 0.002, "reflectance_below_the_gap": 0.053, "electronic_polarisability_Å3_per_formula_unit": 16.1, "electronic_permittivity_tensor": [[2.56, 0, 0], [0, 2.56, 0], [0, 0, 2.56]], "born_charges_e": [{"site": "Cs", "mean": 1.35, "tensor": [[1.35, 0, 0], [0, 1.35, 0], [0, 0, 1.33]]}, {"site": "Tl", "mean": 1.78, "tensor": [[1.77, 0, 0], [0, 1.77, 0], [0, 0, 1.79]]}, {"site": "V", "mean": 3.61, "tensor": [[3.59, 0, 0], [0, 3.59, 0], [0, 0, 3.65]]}, {"site": "F", "mean": -1.35, "tensor": [[-1.6, 0.45, -0.61], [0.45, -1.08, 0.35], [-0.61, 0.35, -1.35]]}]}, "ground_state": {"method": "r²SCAN+U", "program": "dft", "energy_above_hull_meV_per_atom": 0, "magnetic_order": "ferromagnetic", "kind_of_order_is_decided_in_this_method": false}, "notes_on_the_results": {"notes": ["The remaining notes are on the crystal's structure and ground state.", "The crystal's structure is within 0.1 Å of space group Fm-3m.", "The crystal's relaxation began in space group Fm-3m with 10 atoms in the primitive cell, and didn't keep that symmetry.", "The magnetic order is undecided, since the lowest states are too close to rank with confidence."]}, "run_times": {"this_property": ["HSE06 single point (10 atoms, 3×3×3 k-mesh, spin-polarised): 32 s on 16 vCPUs (AMD EPYC).", "HSE06 DFPT permittivity and Born charges with their ground state (10 atoms, 3×3×3 k-mesh, further k-points of its own for the field's response, spin-polarised): 2.2 min on 32 vCPUs (AMD EPYC).", "Together these used 78 vCPU-minutes."]}}